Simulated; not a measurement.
{"formula": "KGaI4", "space_group": "P2_1/c", "property": "infrared spectrum", "method": {"name": "r²SCAN+rVV10, from the harmonic vibrations at Γ and the Born charges, with the response to a field in r²SCAN", "program": "dft", "known_error": "In our tests of r²SCAN on 200 measured infrared and Raman lines of 41 crystals, half of the frequencies were within 1.6% and nine in ten within 7%, soft ones worst, but no intensity was compared with a measurement."}, "notes": ["By symmetry, the optical modes are 18Ag + 18Bg, seen in Raman spectra alone; and 17Au + 16Bu, seen in infrared spectra alone.", "Only a few kinds of bond are examined in naming a mode's motion, so it may also stretch others.", "The lines are at their harmonic, transverse frequencies. Stability away from Γ wasn't calculated. Intensities are areas, averaged over directions and for a mole of the formula as it's written. A relative one has the largest as 100, and is null where symmetry forbids the line. Brackets give the direction of the field that is absorbed. Only the main shares of the kinetic energy are given.", "The values leave out spin–orbit coupling.", "The remaining notes are on the crystal's structure and ground state.", "The gap of a halide in r²SCAN+rVV10 is typically 25 to 35% too narrow, by our tests.", "With spin–orbit coupling a gap in r²SCAN+rVV10 is usually too narrow, so it needn't be nearer the real one than the gap without."], "caution": "Some of these results are doubtful; see the notes after them.", "structure": {"cell": {"a": 8.053, "b": 7.803, "c": 16.067, "beta": 96.56}, "sites": [["K", "4e", 0.2403, -0.0055, 0.1419], ["Ga", "4e", 0.2578, 0.6393, 0.3613], ["I", "4e", 0.0798, 0.7335, 0.9689], ["I", "4e", 0.0758, 0.6026, 0.2202], ["I", "4e", 0.3626, 0.1567, 0.912], ["I", "4e", 0.4933, 0.6484, 0.8398]], "relaxed_in": "r²SCAN+rVV10", "starting_structure": "a measured one from the Crystallography Open Database"}, "values": {"infrared_active_lines": 33, "strongest_line_cm-1": 215, "its_intensity_km_per_mol": 106, "total_intensity_km_per_mol": 421, "highest_polar_longitudinal_frequency_cm-1": 237, "lines": [{"frequency_cm-1": 15, "symmetry": "Bu (⊥ b)", "relative_intensity": 2, "raman_active": false, "kinetic_energy": "I 87%", "motion": "turns GaI₄ groups"}, {"frequency_cm-1": 19, "symmetry": "Bg", "relative_intensity": null, "raman_active": true, "kinetic_energy": "I 82%", "motion": "shifts GaI₄ groups"}, {"frequency_cm-1": 19, "symmetry": "Ag", "relative_intensity": null, "raman_active": true, "kinetic_energy": "I 86%", "motion": "shifts GaI₄ groups"}, {"frequency_cm-1": 22, "symmetry": "Au (∥ b)", "relative_intensity": 0, "raman_active": false, "kinetic_energy": "I 84%", "motion": "shifts GaI₄ groups"}, {"frequency_cm-1": 26, "symmetry": "Ag", "relative_intensity": null, "raman_active": true, "kinetic_energy": "I 89%", "motion": "turns GaI₄ groups"}, {"frequency_cm-1": 28, "symmetry": "Bu (⊥ b)", "relative_intensity": 0, "raman_active": false, "kinetic_energy": "I 91%"}, {"frequency_cm-1": 29, "symmetry": "Bg", "relative_intensity": null, "raman_active": true, "kinetic_energy": "I 88%", "motion": "shifts GaI₄ groups"}, {"frequency_cm-1": 30, "symmetry": "Au (∥ b)", "relative_intensity": 0, "raman_active": false, "kinetic_energy": "I 92%", "motion": "turns GaI₄ groups"}, {"frequency_cm-1": 31, "symmetry": "Ag", "relative_intensity": null, "raman_active": true, "kinetic_energy": "I 80%", "motion": "shifts GaI₄ groups"}, {"frequency_cm-1": 32, "symmetry": "Au (∥ b)", "relative_intensity": 0, "raman_active": false, "kinetic_energy": "I 95%", "motion": "turns GaI₄ groups"}, {"frequency_cm-1": 35, "symmetry": "Bg", "relative_intensity": null, "raman_active": true, "kinetic_energy": "I 91%", "motion": "turns GaI₄ groups"}, {"frequency_cm-1": 38, "symmetry": "Bg", "relative_intensity": null, "raman_active": true, "kinetic_energy": "I 90%", "motion": "turns GaI₄ groups"}, {"frequency_cm-1": 38, "symmetry": "Au (∥ b)", "relative_intensity": 0, "raman_active": false, "kinetic_energy": "I 90%", "motion": "turns GaI₄ groups"}, {"frequency_cm-1": 41, "symmetry": "Bg", "relative_intensity": null, "raman_active": true, "kinetic_energy": "I 80%, Ga 20%", "motion": "shifts GaI₄ groups"}, {"frequency_cm-1": 41, "symmetry": "Ag", "relative_intensity": null, "raman_active": true, "kinetic_energy": "I 87%", "motion": "turns GaI₄ groups"}, {"frequency_cm-1": 41, "symmetry": "Ag", "relative_intensity": null, "raman_active": true, "kinetic_energy": "I 87%", "motion": "shifts GaI₄ groups"}, {"frequency_cm-1": 42, "symmetry": "Bu (⊥ b)", "relative_intensity": 0, "raman_active": false, "kinetic_energy": "I 97%", "motion": "turns GaI₄ groups"}, {"frequency_cm-1": 44, "symmetry": "Ag", "relative_intensity": null, "raman_active": true, "kinetic_energy": "I 94%", "motion": "turns GaI₄ groups"}, {"frequency_cm-1": 45, "symmetry": "Au (∥ b)", "relative_intensity": 0, "raman_active": false, "kinetic_energy": "I 91%"}, {"frequency_cm-1": 45, "symmetry": "Bu (⊥ b)", "relative_intensity": 0, "raman_active": false, "kinetic_energy": "I 93%", "motion": "turns GaI₄ groups"}, {"frequency_cm-1": 49, "symmetry": "Bg", "relative_intensity": null, "raman_active": true, "kinetic_energy": "I 97%", "motion": "turns GaI₄ groups"}, {"frequency_cm-1": 53, "symmetry": "Au (∥ b)", "relative_intensity": 0, "raman_active": false, "kinetic_energy": "I 95%", "motion": "bends GaI₄ groups"}, {"frequency_cm-1": 56, "symmetry": "Bu (⊥ b)", "relative_intensity": 2, "raman_active": false, "kinetic_energy": "I 84%", "motion": "bends GaI₄ groups"}, {"frequency_cm-1": 58, "symmetry": "Ag", "relative_intensity": null, "raman_active": true, "kinetic_energy": "I 90%", "motion": "bends GaI₄ groups"}, {"frequency_cm-1": 60, "symmetry": "Bg", "relative_intensity": null, "raman_active": true, "kinetic_energy": "I 81%, K 17%", "motion": "bends GaI₄ groups"}, {"frequency_cm-1": 60, "symmetry": "Au (∥ b)", "relative_intensity": 0, "raman_active": false, "kinetic_energy": "I 90%", "motion": "bends GaI₄ groups"}, {"frequency_cm-1": 61, "symmetry": "Bg", "relative_intensity": null, "raman_active": true, "kinetic_energy": "I 89%", "motion": "bends GaI₄ groups"}, {"frequency_cm-1": 61, "symmetry": "Ag", "relative_intensity": null, "raman_active": true, "kinetic_energy": "I 95%", "motion": "bends GaI₄ groups"}, {"frequency_cm-1": 65, "symmetry": "Bu (⊥ b)", "relative_intensity": 1, "raman_active": false, "kinetic_energy": "I 94%", "motion": "bends GaI₄ groups"}, {"frequency_cm-1": 68, "symmetry": "Au (∥ b)", "relative_intensity": 0, "raman_active": false, "kinetic_energy": "I 69%, Ga 16%, K 16%", "motion": "bends GaI₄ groups"}, {"frequency_cm-1": 72, "symmetry": "Ag", "relative_intensity": null, "raman_active": true, "kinetic_energy": "I 69%, K 20%", "motion": "bends GaI₄ groups"}, {"frequency_cm-1": 72, "symmetry": "Bu (⊥ b)", "relative_intensity": 1, "raman_active": false, "kinetic_energy": "I 60%, K 25%, Ga 15%", "motion": "bends GaI₄ groups"}, {"frequency_cm-1": 74, "symmetry": "Au (∥ b)", "relative_intensity": 0, "raman_active": false, "kinetic_energy": "I 80%, Ga 15%", "motion": "bends GaI₄ groups"}, {"frequency_cm-1": 76, "symmetry": "Bu (⊥ b)", "relative_intensity": 9, "raman_active": false, "kinetic_energy": "I 79%, K 15%", "motion": "bends GaI₄ groups"}, {"frequency_cm-1": 76, "symmetry": "Ag", "relative_intensity": null, "raman_active": true, "kinetic_energy": "I 83%", "motion": "bends GaI₄ groups"}, {"frequency_cm-1": 76, "symmetry": "Bg", "relative_intensity": null, "raman_active": true, "kinetic_energy": "I 71%, K 15%", "motion": "bends GaI₄ groups"}, {"frequency_cm-1": 77, "symmetry": "Au (∥ b)", "relative_intensity": 0, "raman_active": false, "kinetic_energy": "I 83%", "motion": "bends GaI₄ groups"}, {"frequency_cm-1": 78, "symmetry": "Ag", "relative_intensity": null, "raman_active": true, "kinetic_energy": "I 70%, K 21%", "motion": "bends GaI₄ groups"}, {"frequency_cm-1": 78, "symmetry": "Bg", "relative_intensity": null, "raman_active": true, "kinetic_energy": "I 88%", "motion": "bends GaI₄ groups"}, {"frequency_cm-1": 78, "symmetry": "Bu (⊥ b)", "relative_intensity": 0, "raman_active": false, "kinetic_energy": "I 72%, Ga 16%", "motion": "bends GaI₄ groups"}, {"frequency_cm-1": 82, "symmetry": "Bg", "relative_intensity": null, "raman_active": true, "kinetic_energy": "I 83%", "motion": "bends GaI₄ groups"}, {"frequency_cm-1": 86, "symmetry": "Ag", "relative_intensity": null, "raman_active": true, "kinetic_energy": "K 51%, I 46%"}, {"frequency_cm-1": 88, "symmetry": "Bu (⊥ b)", "relative_intensity": 28, "raman_active": false, "kinetic_energy": "I 52%, K 45%"}, {"frequency_cm-1": 88, "symmetry": "Au (∥ b)", "relative_intensity": 5, "raman_active": false, "kinetic_energy": "K 75%, I 25%"}, {"frequency_cm-1": 93, "symmetry": "Bg", "relative_intensity": null, "raman_active": true, "kinetic_energy": "K 66%, I 34%"}, {"frequency_cm-1": 93, "symmetry": "Bg", "relative_intensity": null, "raman_active": true, "kinetic_energy": "K 74%, I 25%"}, {"frequency_cm-1": 94, "symmetry": "Ag", "relative_intensity": null, "raman_active": true, "kinetic_energy": "K 73%, I 26%"}, {"frequency_cm-1": 95, "symmetry": "Bu (⊥ b)", "relative_intensity": 34, "raman_active": false, "kinetic_energy": "K 77%, I 22%"}, {"frequency_cm-1": 95, "symmetry": "Au (∥ b)", "relative_intensity": 6, "raman_active": false, "kinetic_energy": "K 78%, I 21%"}, {"frequency_cm-1": 110, "symmetry": "Ag", "relative_intensity": null, "raman_active": true, "kinetic_energy": "K 85%, I 15%"}, {"frequency_cm-1": 111, "symmetry": "Bg", "relative_intensity": null, "raman_active": true, "kinetic_energy": "K 83%, I 17%"}, {"frequency_cm-1": 112, "symmetry": "Au (∥ b)", "relative_intensity": 14, "raman_active": false, "kinetic_energy": "K 80%, I 20%"}, {"frequency_cm-1": 112, "symmetry": "Bu (⊥ b)", "relative_intensity": 24, "raman_active": false, "kinetic_energy": "K 80%, I 20%"}, {"frequency_cm-1": 141, "symmetry": "Au (∥ b)", "relative_intensity": 0, "raman_active": false, "kinetic_energy": "I 100%", "motion": "stretches Ga–I symmetrically"}, {"frequency_cm-1": 142, "symmetry": "Bg", "relative_intensity": null, "raman_active": true, "kinetic_energy": "I 100%", "motion": "stretches Ga–I symmetrically"}, {"frequency_cm-1": 142, "symmetry": "Ag", "relative_intensity": null, "raman_active": true, "kinetic_energy": "I 100%", "motion": "stretches Ga–I symmetrically"}, {"frequency_cm-1": 143, "symmetry": "Bu (⊥ b)", "relative_intensity": 0, "raman_active": false, "kinetic_energy": "I 100%", "motion": "stretches Ga–I symmetrically"}, {"frequency_cm-1": 215, "symmetry": "Bu (⊥ b)", "relative_intensity": 100, "raman_active": false, "kinetic_energy": "Ga 71%, I 29%", "motion": "stretches Ga–I antisymmetrically"}, {"frequency_cm-1": 217, "symmetry": "Bu (⊥ b)", "relative_intensity": 77, "raman_active": false, "kinetic_energy": "Ga 71%, I 29%", "motion": "stretches Ga–I antisymmetrically"}, {"frequency_cm-1": 217, "symmetry": "Bg", "relative_intensity": null, "raman_active": true, "kinetic_energy": "Ga 71%, I 28%", "motion": "stretches Ga–I antisymmetrically"}, {"frequency_cm-1": 217, "symmetry": "Ag", "relative_intensity": null, "raman_active": true, "kinetic_energy": "Ga 70%, I 29%", "motion": "stretches Ga–I antisymmetrically"}, {"frequency_cm-1": 217, "symmetry": "Au (∥ b)", "relative_intensity": 0, "raman_active": false, "kinetic_energy": "Ga 71%, I 28%", "motion": "stretches Ga–I antisymmetrically"}, {"frequency_cm-1": 223, "symmetry": "Bg", "relative_intensity": null, "raman_active": true, "kinetic_energy": "Ga 71%, I 29%", "motion": "stretches Ga–I antisymmetrically"}, {"frequency_cm-1": 223, "symmetry": "Au (∥ b)", "relative_intensity": 2, "raman_active": false, "kinetic_energy": "Ga 71%, I 29%", "motion": "stretches Ga–I antisymmetrically"}, {"frequency_cm-1": 224, "symmetry": "Ag", "relative_intensity": null, "raman_active": true, "kinetic_energy": "Ga 73%, I 27%", "motion": "stretches Ga–I antisymmetrically"}, {"frequency_cm-1": 225, "symmetry": "Au (∥ b)", "relative_intensity": 88, "raman_active": false, "kinetic_energy": "Ga 72%, I 27%", "motion": "stretches Ga–I antisymmetrically"}, {"frequency_cm-1": 225, "symmetry": "Ag", "relative_intensity": null, "raman_active": true, "kinetic_energy": "Ga 72%, I 27%", "motion": "stretches Ga–I antisymmetrically"}, {"frequency_cm-1": 227, "symmetry": "Bu (⊥ b)", "relative_intensity": 0, "raman_active": false, "kinetic_energy": "Ga 72%, I 27%", "motion": "stretches Ga–I antisymmetrically"}, {"frequency_cm-1": 230, "symmetry": "Bg", "relative_intensity": null, "raman_active": true, "kinetic_energy": "Ga 71%, I 28%", "motion": "stretches Ga–I antisymmetrically"}]}, "ground_state": {"method": "r²SCAN+rVV10", "program": "dft", "energy_above_hull_meV_per_atom": 0, "magnetic_order": "none"}, "notes_on_the_results": {"notes": ["The second strongest line, at 225 cm⁻¹, is 88% as strong as the strongest, so a small error could make them change places.", "The Born charges, as means over directions and each element's atoms, are 1.20 for K, 2.32 for Ga and −0.88 for I. A line's dipole needn't follow from the mean Born charges, since their principal values run from −1.51 to −0.50 for I.", "The lowest vibration at Γ, at 15 cm⁻¹, is too near zero to tell whether the crystal would distort.", "The remaining notes are on the crystal's structure and ground state.", "The ground state's band edges weren't searched for again with spin–orbit coupling, so its gap with that may be too wide."]}, "run_times": {"this_property": ["r²SCAN+rVV10 finite-difference Γ-point phonons with their ground state (24 atoms, 18 k-points): 16 min on 16 vCPUs (Intel Xeon).", "r²SCAN DFPT permittivity and Born charges with their ground state (24 atoms, 18 k-points, further k-points of its own for the field's response): 2.2 min on 16 vCPUs (Intel Xeon).", "Together these used 4.9 vCPU-hours."]}}